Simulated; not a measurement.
{"formula": "ErAl2Ge2", "space_group": "P-3m1", "property": "electron–phonon coupling and superconductivity", "method": {"name": "Harmonic phonons and their coupling to the electrons by linear response in r²SCAN, without spin–orbit coupling, and then the isotropic Eliashberg equations, with an assumed μ* of 0.13, the conventional value (arXiv:cond-mat/9604124), which we take at the phonons' root mean square energy", "program": "our DFT code", "known_error": "In our tests on 39 superconductors it gave 0.3 to 5.5 times the measured transition temperature, and typically 1.3 times, on 20 its λ was typically 1.5 times the value inferred from experiment, and a few metals that hardly superconduct, or don't, got transitions of up to 12 K, but no crystal in those tests has 4f moments."}, "notes": ["The mesh of phonons stands for a supercell 13 Å wide. The electrons' smearing of 0.4 eV, with which the phonons were calculated, can hide a weak charge-density wave. For the sums over the Fermi surface, the phonons and their coupling were interpolated onto a much denser mesh.", "The 4f moments of Er, which would break the pairs and could remove any transition, are left out.", "A transition temperature of zero means that none was found down to 0.1 K.", "The remaining notes are on the crystal's structure and ground state.", "Er is calculated as trivalent, with its 4f electrons held in the core, so their moment and levels are left out. Its PAW file is pslibrary's, regenerated with an added f projector that was set by agreement with VASP."], "caution": "Some of these results are doubtful; see the notes after them.", "values": {"electron_phonon_coupling_lambda": 0.32, "lambda_by_the_element_that_moves": {"Er": 0.1, "Al": 0.09, "Ge": 0.12}, "three_lowest_branches_share_of_lambda_percent": 38, "most_strongly_coupled_share_of_the_zone_that_gives_half_of_lambda_percent": 40, "superconducting_temperature_without_4f_moments_K": 0.0, "superconducting_temperature_at_other_mu_star_without_4f_moments_K": {"0.10": 0.12, "0.16": 0}, "superconducting_temperature_anisotropic_without_4f_moments_K": 0.0, "sommerfeld_coefficient_with_phonon_enhancement_mJ_per_K2_per_mol_of_formula_units": 4.2, "states_of_both_spins_at_fermi_level_per_eV_per_atom": 0.27, "plasma_energy_eV": 5.0, "root_mean_square_fermi_speed_1e6_m_per_s": 0.84, "coupling_weighted_logarithmic_mean_phonon_energy_meV": 15, "coupling_weighted_root_mean_square_phonon_energy_meV": 21, "lambda_times_mean_square_phonon_energy_meV2": 140, "phonon_energy_below_which_half_of_lambda_lies_meV": 14, "highest_phonon_energy_meV": 40}, "structure": {"cell": {"a": 4.23, "c": 6.557}, "sites": [["Er", "1a", 0, 0, 0], ["Al", "2d", "1/3", "2/3", 0.3549], ["Ge", "2d", "1/3", "2/3", 0.7437]], "relaxed_in": "r²SCAN", "starting_structure": "a calculated one from the Materials Project"}, "ground_state": {"method": "r²SCAN", "program": "our DFT code", "energy_above_hull_meV_per_atom": 0, "magnetic_order_without_4f_moments": "none"}, "notes_on_the_results": {"notes": ["With an eighth of the points on the mesh for the Fermi surface, λ comes out 2% lower. The full mesh's density of states is within 3% of the converged one. The phonons' own mesh wasn't refined. At q = (0.5, 0, 0) and q = (0.5, 0, 0.5) in the reciprocal axes of the cell that is given, where a distortion would double the primitive cell, the phonons are merely interpolated, so an instability there could be missed."]}, "run_times": {"this_property": ["Our DFT code, r²SCAN single point, 2 runs (5 atoms): 5 s (144 k-points) and 9 s (972 k-points) on 4 vCPUs (AMD EPYC).", "Our DFT code, r²SCAN relaxation (5 atoms, 450 k-points, 4 steps): 9 s on 4 vCPUs (AMD EPYC).", "Our DFT code, r²SCAN DFPT electron–phonon coupling with its ground state, Boltzmann resistivity and Eliashberg equations (5 atoms, 486 k-points, 18-point q-mesh, 9,216-point fine k- and q-mesh): 11 min on 16 vCPUs (AMD EPYC).", "Together these used 2.8 vCPU-hours."]}}